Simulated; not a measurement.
{"step": "SiHBr2* → SiBr2* + H*", "face": "hexagonal MoSi₂(10-11)", "about": "Part of a network of reactions for the thermal atomic layer deposition of MoSi2 on itself. The slab was cut from the crystal at rev-vdW-DF2's lattice (a = 4.612, c = 6.600 Å), and is 6.8 Å thick, with its lowest 45% of atoms held and Si outermost. In rev-vdW-DF2 it had the lowest surface energy, by only 0.7%, of 24 endings of 6 low-index faces that aren't polar, each in its smallest cell, at chemical potentials midway between those of the film's equilibria with its two neighbouring solids. In rev-vdW-DF2's tests of this slab with Cl, CO and an adatom, a finer k-mesh than the energies' moved an energy of adsorption by up to 0.02 eV (1.5%), a wider cell (where the site was the same) by 0.02 eV (1.3%), and more held layers by 0.03 eV (2.0%), where the percentages are of those energies' mean size. The solid MoSi2 of a cycle's reactions is the usual form, against which this one's static energy is +0.028 eV an atom in rev-vdW-DF2. The film is taken to be this form of the crystal, though it may grow in another, or be amorphous.", "method": "Plane-wave PAW DFT in our DFT code. rev-vdW-DF2 made the structures and vibrations, from starts that learned potentials proposed, and r²SCAN+rVV10, optB88-vdW and RPBE are single points on those structures. optB88-vdW is close kin to rev-vdW-DF2, so their agreement shows little, and RPBE has no dispersion, so it binds large fragments too weakly. A star marks what is adsorbed. Each fragment is alone in its cell on a clean face, where a film that grows is crowded and rough. Energies are electronic, with no zero-point energy unless they say so. The slab is Mo18Si42, with its lowest 27 atoms held, in a cell of 1.07 nm² by 22.5 Å, with a dipole correction. Its k-mesh is 2×2 shifted for structures and 3×3 for energies, which are extrapolated from a Gaussian smearing of 0.2 eV. Each energy had a search for lower electronic states. rev-vdW-DF2's also tested for a magnet, and the other methods have spin only where it found one. Wavenumbers are with the slab held still, so by the reduced mass the stretch of a bond to one of its atoms is too low, by up to about half where that atom is much the lighter. Reactants and products are each at their lowest found, and apart, from runs that aren't among those timed here. Atoms count as bonded within 1.22 times the sum of their covalent radii plus 0.1 Å, and hollows of different stacking aren't told apart.", "search": "The learned potential PET-MAD began 18 scans and 40 guesses with the bonds half made, and refined the lowest, which it also tried at 24 other places. Another learned potential climbed from 32 copies of the lowest tops. DFT tried 1 of the lowest paths, and a lower one may exist. Moves between sites and conformers are taken to be faster than the step. One calculator jumped between all these structures, which is the likely cause of any warning on its trajectory's energy.", "known_errors": ["Against 15 barriers of small molecules on Ru, Rh, Ir and NiAl, derived from measurements (three are those of functionals that match molecular beams, one of them RPBE), the mean absolute error was 0.41 eV (46% of the mean size) in rev-vdW-DF2, 0.50 (55%) in r²SCAN+rVV10, 0.35 (39%) in optB88-vdW and 0.16 (18%) in RPBE. On average rev-vdW-DF2 put the 7 from the gas 0.56 eV (77%) too low, the 5 splittings on the surface 0.29 eV (31%) too low and the 3 recombinations 0.28 eV (22%) too high. In rev-vdW-DF2, 29 differences between them of over 0.2 eV (0.87 on average) were 58% off, and 86% had the right sign. So rev-vdW-DF2 missed our pass mark (0.2 eV and 25%, with differences under 50% off and 85% right in sign). RPBE met it. Trends between faces are barely tested. No measured case had a halogen, a precursor or a large ligand, or was on Mo or a silicide.", "A random 162 steps were searched again on PET-MAD alone, about three times as hard and from another seed. In rev-vdW-DF2 its top was over 0.1 eV lower (about 14% of a typical barrier) in 24, and that much higher in 11. Only 10 of the lower ones were converged saddles that lead to the products, and those were at most 0.5 eV lower.", "As a test of the program alone, VASP made r²SCAN+rVV10 single points on the same structures for 1099 steps of smaller fragments without spin. Its barriers differed from our DFT code's by a mean 0.004 eV (0.6% of their mean size), and by at most 0.03."], "outcome": "On the lowest proposed path DFT found no saddle, and its start relaxed straight to the products. The top is no stationary point: DFT relaxed it with its reacting coordinates held where PET-MAD's path was highest, and with springs on any other bond within the adsorbate that was about to part.", "top_above_the_reactants_eV": {"rev-vdW-DF2": 0.13, "r²SCAN+rVV10": 0.18, "optB88-vdW": 0.13, "RPBE": -0.1, "range": "0.28 eV, 207% of their mean size (0.05 eV without RPBE)"}, "reaction_energy_eV": {"rev-vdW-DF2": -0.45, "r²SCAN+rVV10": -0.46, "optB88-vdW": -0.51, "RPBE": -0.62, "range": "0.17 eV, 33% of their mean size (0.06 eV without RPBE)", "signs": "agree"}, "rates": {"about": "By transition-state theory, at kT/h over the highest in free energy of the top and the two sides, with no tunnelling, diffusion or count of equivalent paths. Where two fragments meet, a constant is per site, and is to be multiplied by both coverages. The adsorbate's atoms vibrate harmonically on a rigid slab, with imaginary modes and those under 50 cm⁻¹ raised to that, which understates the entropy of what is loosely bound.", "°C": [200, 300, 400], "forward": {"rev-vdW-DF2_zero_point_change_to_the_top_eV": -0.03, "rev-vdW-DF2_prefactor_over_the_top_at_300_°C_per_s": "2.4e+12", "log10_rate_constant_per_s": {"rev-vdW-DF2": [11.3, 11.5, 11.6], "r²SCAN+rVV10": [10.7, 11.0, 11.2], "optB88-vdW": [11.3, 11.5, 11.6], "RPBE": [13.0, 13.1, 13.1], "range": [2.3, 2.1, 1.9], "range_without_RPBE": [0.6, 0.5, 0.4]}}, "backward": {"rev-vdW-DF2_zero_point_change_to_the_top_eV": -0.01, "rev-vdW-DF2_prefactor_over_the_top_at_300_°C_per_s": "1.8e+12", "log10_rate_constant_per_s": {"rev-vdW-DF2": [6.1, 7.2, 7.9], "r²SCAN+rVV10": [5.5, 6.7, 7.5], "optB88-vdW": [5.5, 6.7, 7.5], "RPBE": [6.1, 7.4, 8.3], "range": [0.6, 0.7, 0.8], "range_without_RPBE": [0.6, 0.5, 0.4]}}}, "in_rev-vdW-DF2": {"apart": {"SiHBr2*": "Br to 1 Mo and 1 Si; Si to 1 Mo and 2 Si", "SiBr2*": "Si to 1 Mo and 1 Si", "H*": "H to 1 Mo and 1 Si"}, "along_the_path": {"top": {"eV_against_the_top_on_the_structures_mesh": 0.0, "parting_Si2–H3_Å": 1.84, "bonded": "Si to 1 Mo and 1 Si; H to 1 Si"}, "after": {"eV_against_the_top_on_the_structures_mesh": -0.42, "parting_Si2–H3_Å": 3.3, "bonded": "Si to 1 Mo and 1 Si; H to 1 Si"}}, "at_the_top": {"bonds_to_the_slab_Å": {"Si2–Mo(s)": [2.45], "Si2–Si(s)": [2.6], "H3–Si(s)": [1.63]}, "own_bonds_Å": {"Br1–Si2": 2.27, "Si2–H3": 1.84, "Si2–Br4": 2.29}, "bader_charge_e": -0.58, "bader_charges_e": {"Br1": -0.61, "Si2": 1.29, "H3": -0.65, "Br4": -0.61}, "work_function_eV": {"clean": 5.07, "with_it": 5.16}, "d_band_centre_of_the_bonded_atoms_when_clean_eV": -0.1, "largest_move_of_a_slab_atom_Å": 0.15, "wavenumbers_cm-1": "32 41 49 89 93 138 166 361 425 650 764 1509", "structure_Å": "Br1 0.00 0.00 2.97; Si2 0.10 -1.36 1.16; H3 1.93 -1.33 1.09; Br4 0.13 -3.38 2.25; Mo(s) -0.40 -0.80 -1.17; Si(s) 2.08 -1.51 -0.52"}}, "notes": ["In RPBE the top lies below the reactants or the products, so the barrier is only the rise to the higher of those."], "doubts": ["Some of these results are doubtful; see the notes after them."], "notes_on_the_results": {"doubts": ["SiHBr2* moves an atom of the slab by 0.83 Å, so it doesn't simply lie on the face as that was cut.", "SiHBr2* is 0.14 eV higher in rev-vdW-DF2 in the lowest pose found with no bond past the usual limit."]}, "run_times": ["a search for a fragment's poses with the learned potential PET-MAD (64 atoms): 333 s on 16 vCPUs (AMD EPYC).", "a search for a step's saddles with the learned potential PET-MAD (64 atoms): 1,427 s on 16 vCPUs (Intel Xeon).", "rev-vdW-DF2 search for a saddle and its ends in our DFT code, with the learned potential PET-MAD choosing the steps, 2 runs (64 atoms): 214 to 272 s each on 16 vCPUs (AMD EPYC, Intel Xeon).", "rev-vdW-DF2 relaxation of a slab in our DFT code (60 atoms): 35 s on 16 vCPUs (Intel Xeon).", "rev-vdW-DF2 single point on a slab in our DFT code, with a search for lower electronic states, 3 runs (60 to 64 atoms): 17 to 202 s each on 16 vCPUs (AMD EPYC, Intel Xeon).", "r²SCAN+rVV10 single point on a slab in our DFT code, with a search for lower electronic states, 2 runs (60 to 64 atoms): 61 to 64 s each on 16 vCPUs (AMD EPYC).", "optB88-vdW single point on a slab in our DFT code, with a search for lower electronic states, 2 runs (60 to 64 atoms): 64 to 101 s each on 16 vCPUs (Intel Xeon).", "RPBE single point on a slab in our DFT code, with a search for lower electronic states, 2 runs (60 to 64 atoms): 18 to 34 s each on 16 vCPUs (AMD EPYC, Intel Xeon).", "searches for saddles and their ends with a learned potential, and not DFT (64 atoms): 15 s on one shared H100.", "rev-vdW-DF2 force constants of an adsorbate by finite differences in our DFT code (64 atoms): 364 s on 16 vCPUs (Intel Xeon)."]}